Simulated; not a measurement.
{"formula": "La2HgS4", "space_group": "C2/m", "property": "band gap", "method": {"name": "HSE06, without phonons or spin–orbit coupling, but for the values that name the coupling", "program": "dft", "known_error": "In our tests on 150 semiconductors to which it gave 1 to 4 eV, HSE06 missed the measured gap by 0.3 eV on average, and was up to about 1 eV too narrow in ionic ones."}, "notes": ["The change that spin–orbit coupling makes to the gap is from HSE06 made self-consistent with it."], "structure": {"cell": {"a": 16.833, "b": 4.456, "c": 12.308, "beta": 120.86}, "sites": [["La", "4i", 0.1215, 0, 0.4545], ["La", "4i", 0.3345, 0, 0.2007], ["Hg", "4i", 0.3797, 0, 0.8313], ["S", "4i", 0.0776, 0, 0.6494], ["S", "4i", 0.263, 0, 0.379], ["S", "4i", 0.3006, 0, 0.9407], ["S", "4i", 0.4647, 0, 0.7311]], "relaxed_in": "r²SCAN+rVV10", "starting_structure": "a calculated one from the Alexandria database"}, "values": {"band_gap_eV": 3.08, "gap_type": "direct", "valence_top_at": "Γ", "conduction_bottom_at": "Γ", "least_direct_gap_eV": 3.08, "band_gap_with_spin_orbit_eV": 3.08, "least_direct_gap_with_spin_orbit_eV": 3.08}, "ground_state": {"method": "r²SCAN+rVV10", "program": "dft", "energy_above_hull_meV_per_atom": 40, "band_gap_eV": 2.44, "band_gap_with_spin_orbit_eV": 2.45, "magnetic_order": "none"}, "run_times": {"this_property": ["HSE06 single point with band energies (14 atoms, 30 k-points, bands at 5 k-points): 21 s on 16 vCPUs (AMD EPYC).", "HSE06 single point (14 atoms, 16 k-points): 12 s on 16 vCPUs (AMD EPYC).", "HSE06+SOC single point (14 atoms, 16 k-points): 1.9 min on 16 vCPUs (Intel Xeon).", "Together these used 39 vCPU-minutes."]}}